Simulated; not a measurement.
{"formula": "Fr3PaSe8", "space_group": "I-42m", "property": "relaxed structure and formation energy", "method": {"name": "r²SCAN+rVV10", "program": "dft", "known_error": "On compounds of Pa to Cm in our tests, with or without rVV10, it missed over 50 measured formation enthalpies by 0.07 to 0.08 eV per atom and 147 volumes by 2.2% on average."}, "notes": ["A learned potential took the relaxation's first steps, and DFT finished it. No distortion of lower symmetry was looked for, except any that an order of spins or orbitals brings, so the crystal may be unstable against one.", "The values with spin–orbit coupling rest on a further run, with no atom moved. All the others leave it out. With Pa to Cm we haven't tested the coupling's effect on the formation energy against measurement, and it can differ much between functionals and between programs.", "The hull is built from a list of measured and predicted phases of these elements, in the same method. Most of those were relaxed by a learned potential and then loosely by DFT, which in a few left the potential's cell as it was.", "A label such as Fr1 counts that element's sites, in the structure's order.", "Our list of phases has no other structure of this formula, so none was compared.", "Nearly all the compounds of Fr from which the hull is built are copies of like elements' compounds, so a missing competing phase is likelier than usual.", "Few compounds of Pa have been made, so a missing competing phase is likelier than usual.", "Francium and protactinium have no stable isotopes, so this crystal is radioactive.", "The gap in r²SCAN+rVV10 is typically 20 to 30% too narrow, by our tests.", "With spin–orbit coupling a gap in r²SCAN+rVV10 is usually too narrow, so it needn't be nearer the real one than the gap without."], "structure": {"cell": {"a": 9.305, "c": 10.203}, "sites": [["Fr", "2a", 0, 0, 0], ["Fr", "4d", 0, 0.5, 0.25], ["Pa", "2b", 0, 0, 0.5], ["Se", "8i", 0.1377, 0.1377, 0.2887], ["Se", "8i", 0.2182, 0.2182, 0.4966]], "relaxed_in": "r²SCAN+rVV10", "before_relaxation": {"source": "a guess, made by putting other elements into another crystal's structure, with its cell estimated from like compounds, by learned potentials and a fit to DFT's volumes", "space_group": "I-42m", "cell": {"a": 9.501, "c": 10.579}, "sites": [["Fr", "2a", 0, 0, 0], ["Fr", "4d", 0, 0.5, 0.25], ["Pa", "2b", 0, 0, 0.5], ["Se", "8i", 0.1384, 0.1384, 0.2928], ["Se", "8i", 0.2169, 0.2169, 0.4969]]}}, "values": {"formation_energy_eV_per_atom": -1.109, "energy_above_hull_meV_per_atom": 0, "band_gap_eV": 1.54, "gap_is_direct": false, "least_direct_gap_eV": 1.64, "density_g_per_cm3": 5.76, "volume_Å3_per_atom": 36.81, "magnetic_order": "none", "formation_energy_with_spin_orbit_eV_per_atom": -1.116, "band_gap_with_spin_orbit_eV": 1.36, "least_direct_gap_with_spin_orbit_eV": 1.4, "dimensions_of_bonding": 3, "is_polar": false, "nearest_neighbours_Å": {"Se–Se": 2.37, "Pa–Se": 2.82, "Fr–Se": 3.46}, "neighbours": {"Fr1": "8 Se (4 at 3.46 and 4 at 3.71 Å)", "Fr2": "12 Se (4 at 3.63, 4 at 4.16 and 4 at 4.21 Å)", "Pa": "8 Se (4 at 2.82 and 4 at 2.87 Å)", "Se1": "1 Se at 2.37 Å, 1 Pa at 2.82 Å and 3 Fr (1 at 3.46 and 2 at 3.63 Å)", "Se2": "1 Se at 2.37 Å, 1 Pa at 2.87 Å and 5 Fr (1 at 3.71, 2 at 4.16 and 2 at 4.21 Å)"}, "lowest_mixture_of_other_formulas": [{"formula": "Fr2Se5", "space_group": "P2_12_12_1", "share_of_atoms": 0.583, "formation_energy_eV_per_atom": -0.707, "structure_is_by_analogy": true}, {"formula": "FrPaSe3", "space_group": "Pm-3m", "share_of_atoms": 0.417, "formation_energy_eV_per_atom": -1.614, "structure_is_by_analogy": true}], "energy_above_that_mixture_meV_per_atom": -24}, "notes_on_the_results": {"notes": ["The formation energy is relative to bcc Fr (a calculated form, as the solid has never been made), tetragonal Pa and trigonal Se.", "The relaxed crystal is itself among the listed phases, one built by analogy with a form of Cs₃PaSe₈.", "No moments survive from a start with parallel spins.", "The band gap is indirect, from the zone-boundary point k = (0.5, 0.5, 0) to the zone-boundary point k = (0.5, 0, 0.5). The least direct gap lies at the zone-boundary point k = (0.5, 0.5, 0). Here k is in the reciprocal axes of the conventional cell."]}, "run_times": {"relaxation_and_ground_state": ["The learned potential PET-MAD, first guess at the structure, which DFT may not use (12 atoms): 12 s on 4 vCPUs (Intel Xeon).", "r²SCAN+rVV10 single point, 2 runs (12 atoms): 46 s (16 k-points) and 1.8 min (3×3×3 k-mesh, spin-polarised) on 4 vCPUs (Intel Xeon).", "r²SCAN+rVV10 relaxation (12 atoms, 3×3×3 k-mesh, 7 steps): 5.3 min on 4 vCPUs (Intel Xeon).", "r²SCAN+rVV10 relaxation (12 atoms, 5×5×5 k-mesh, 2 steps): 40 s on 16 vCPUs (Intel Xeon).", "r²SCAN+rVV10 single point with band energies, 3 runs (12 atoms, 3×3×3 k-mesh): from 36 s (bands at 44 k-points) to 61 s (bands at 31 k-points) on 16 vCPUs (Intel Xeon), summing to 2.4 min.", "r²SCAN+rVV10+SOC single point with band energies, 2 runs (12 atoms, 16 k-points): 2.6 min (bands at 8 k-points) and 9.9 min (with a search for the band edges over many further k-points) on 16 vCPUs (Intel Xeon).", "Together these used 4.7 vCPU-hours."]}}